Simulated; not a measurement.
{"formula": "CaVMnP2", "space_group": "I-4m2", "property": "band gap", "method": {"name": "HSE06, without phonons or spin–orbit coupling", "program": "dft", "known_error": "In our tests HSE06 and r²SCAN disagreed on which magnets are half-metals, as on Co₂MnSi and Co₂FeSi, and we have no test of one spin's gap against measurement."}, "notes": ["The run keeps the crystal's symmetry, so it could miss a gap that needs orbitals or charges to order.", "HSE06 exaggerates a metal's splitting of the spins, and can make a half-metal of one that really has no such gap, or no moments.", "The remaining notes are on the crystal's structure and ground state.", "r²SCAN can give a metal moments that are too large, or that the real one lacks, and can choose the wrong order."], "structure": {"cell": {"a": 3.857, "c": 11.872}, "sites": [["Ca", "2a", 0, 0, 0], ["V", "2c", 0, 0.5, 0.25], ["Mn", "2d", 0, 0.5, 0.75], ["P", "4e", 0, 0, 0.3686]], "relaxed_in": "r²SCAN", "starting_structure": "a calculated one from the Alexandria database"}, "values": {"band_gap_eV": 0.0, "gap_of_one_spin_eV": 0.82}, "ground_state": {"method": "r²SCAN", "program": "dft", "energy_above_hull_meV_per_atom": 82, "band_gap_eV": 0.0, "magnetic_order": "ferrimagnetic"}, "notes_on_the_results": {"notes": ["It is a half-metal in HSE06: the majority spin has a gap of 0.82 eV, with the Fermi level about 0.4 eV above the gap's lower edge.", "In r²SCAN it isn't a half-metal."]}, "run_times": {"this_property": ["HSE06 single point with band energies (5 atoms, 147 k-points, bands at 9 k-points, spin-polarised): 22 s on 16 vCPUs (AMD EPYC).", "HSE06 single point (5 atoms, 147 k-points, spin-polarised): 16 s on 16 vCPUs (AMD EPYC).", "Together these used 10 vCPU-minutes."]}}